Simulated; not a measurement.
{"formula": "Cu2AgGa8", "space_group": "C2/m", "property": "relaxed structure and formation energy", "method": {"name": "r²SCAN", "program": "dft", "known_error": "On alloys and other crystals with few anions or none in our tests, it missed measured formation enthalpies by 0.05 eV per atom and volumes by 1.5% on average. Its competing phases and elements may have used any of our builds. Put on one zero, their energies agreed within 0.13 meV per atom in nine of ten, but about one magnetic run in fifty ended in another state."}, "notes": ["The hull is built from a list of measured and predicted phases of these elements, in the same method. Most of those were relaxed by a learned potential and then loosely by DFT, which in a few left the potential's cell as it was.", "In our tests the cohesive energies of 22 transition metals missed by 0.4 eV per atom on average, and a compound carries its elements' errors in proportion.", "The states at the Fermi level are averaged over about 0.1 eV.", "A label such as Ga1 counts that element's sites, in the structure's order.", "The formation energy is relative to fcc Cu, fcc Ag and α-Ga.", "Our list of phases has no other structure of this formula, so none was compared."], "values": {"formation_energy_eV_per_atom": 0.089, "energy_above_hull_meV_per_atom": 144, "cohesive_energy_eV_per_atom": 2.95, "band_gap_eV": 0.0, "states_at_fermi_level_per_eV_per_atom": 0.34, "unenhanced_sommerfeld_coefficient_mJ_per_K2_per_mol_of_atoms": 0.81, "density_g_per_cm3": 6.87, "volume_Å3_per_atom": 17.42, "magnetic_order": "none", "dimensions_of_bonding": 3, "is_polar": false, "nearest_neighbours_Å": {"Cu–Ga": 2.43, "Cu–Ag": 2.61}, "neighbours": {"Cu": "7 Ga at 2.43 to 2.63 Å and 1 Ag at 2.61 Å", "Ag": "2 Cu at 2.61 Å and 6 Ga (2 at 2.65 and 4 at 2.87 Å)", "Ga1": "2 Cu at 2.46 and 2.49 Å, 1 Ag at 2.65 Å and 5 Ga (1 at 2.65, 2 at 2.80 and 2 at 2.99 Å)", "Ga2": "1 Cu at 2.43 Å and 8 Ga at 2.58 to 3.03 Å", "Ga3": "2 Cu at 2.51 and 2.63 Å, 8 Ga at 2.73 to 3.16 Å and 1 Ag at 2.87 Å"}, "lowest_mixture_of_other_formulas": [{"formula": "CuGa2", "space_group": "Fm-3m", "share_of_atoms": 0.545, "formation_energy_eV_per_atom": -0.099, "structure_is_by_analogy": true}, {"formula": "Ga", "share_of_atoms": 0.333}, {"formula": "Ag3Ga", "space_group": "R3", "share_of_atoms": 0.121, "formation_energy_eV_per_atom": -0.014, "structure_is_by_analogy": true}], "energy_above_that_mixture_meV_per_atom": 144}, "structure": {"cell": {"a": 11.159, "b": 7.176, "c": 4.911, "beta": 103.04}, "sites": [["Cu", "4i", 0.2248, 0, 0.3027], ["Ag", "2a", 0, 0, 0], ["Ga", "4i", 0.1974, 0, 0.7849], ["Ga", "4i", 0.4151, 0, 0.1395], ["Ga", "8j", 0.1069, 0.2812, 0.3981]], "relaxed_in": "r²SCAN", "before_relaxation": {"source": "a calculated one from the Alexandria database", "space_group": "C2/m", "cell": {"a": 11.661, "b": 6.74, "c": 5.207, "beta": 104.57}, "sites": [["Cu", "4i", 0.2269, 0, 0.3043], ["Ag", "2a", 0, 0, 0], ["Ga", "4i", 0.1907, 0, 0.7874], ["Ga", "4i", 0.4076, 0, 0.1255], ["Ga", "8j", 0.1022, 0.2854, 0.3951]]}}, "notes_on_the_results": {"notes": ["DFT reaches this structure both by itself and after a learned potential has taken the relaxation's first steps. No distortion of lower symmetry was looked for, except any that an order of spins or orbitals brings, so the crystal may be unstable against one.", "The CuGa₂ in the mixture lies 21 meV per atom below a measured form, which is in space group P4/mmm (COD 1524302).", "No moments survive from a start with parallel spins."]}, "run_times": {"relaxation_and_ground_state": ["The learned potential PET-MAD, first guess at the structure, which DFT may not use (11 atoms): 16 s on 4 vCPUs (Intel Xeon).", "r²SCAN single point, 3 runs (11 atoms): from 17 s (175 k-points, light settings) to 22 s (50 k-points, spin-polarised) on 4 vCPUs (Intel Xeon), summing to 58 s.", "r²SCAN single point, 2 runs (11 atoms): 11 s (175 k-points, spin-polarised, light settings) and 14 s (480 k-points) on 16 vCPUs (Intel Xeon).", "r²SCAN relaxation, 3 runs (11 atoms): from 18 s (75 k-points, 8 steps) to 48 s (480 k-points, 9 steps) on 16 vCPUs (Intel Xeon), summing to 92 s.", "r²SCAN single point with band energies (11 atoms, 252 k-points, bands at 326 k-points): 20 s on 16 vCPUs (Intel Xeon).", "Together these used 41 vCPU-minutes."]}}